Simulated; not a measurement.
{"material": "amorphous Be₀.₆Ti₀.₄O₁.₄ on GaN", "family": "amorphous insulators on GaN and silicon carbide", "design": {"channel": "GaN", "host": "Be", "guest": "Ti", "share": 0.4, "nitrogen": 0}, "what": "one cell of amorphous Be₀.₆Ti₀.₄O₁.₄", "formula": "Be30Ti20O70", "method": "Quenched from the melt with the learned potential PET-MAD, which also gave the vibrations, and relaxed with its cell in r²SCAN (our DFT code). The gap with vibrations is from one snapshot, so its difference from the gap at rest is noisy. A gap is at Γ. It passes over one filled level for every 20 anions, and up to as many empty ones that are spread over fewer than ten atoms. The optical permittivity is from r²SCAN in VASP.", "check_against_measurements": {"summary": "Barriers for holes were compared with 18 photoemission values from three groups, mostly of simple oxides on GaN. A change of insulator within one group's values was 0.63 eV off, against 1.03 eV for predicting no change, but among the metal oxides alone it was hardly better than predicting no change. Barriers for electrons failed the same check (1.6 eV off, no better than no change), and oxynitrides, the interface's own dipole and the other properties are unchecked.", "properties": {"barrier for holes": {"bar": "missed, with an error in a change of 0.63 eV, where 0.5 was allowed and predicting no change gives 1.03", "least_change_taken_as_resolved": "0.65 eV"}}, "failed": {"barrier for electrons": "an error in a change of 1.63 eV, against a bar of 0.50 and 1.60 for predicting no change"}}, "known_limit": "Against 12 measured cases on GaN and SiC, ten of this method's conduction edges were within about 0.8 eV, as often high as low. MgO's was about 3 eV too low, and that of an oxide of Al and Ti 1.5 eV too high. So a change in the barrier for electrons between insulators was no better than predicting none.", "caveats": ["By our own rule, a cell is partly crystallised if its cations' strongest Bragg peak is over half a perfect crystal's. Glassy ones have 0.15 to 0.4 of it, and some lie between.", "The hybrid's gaps of these glasses can miss those of real films by about 2 eV either way. Silica's is 9.9 eV against a measured 8.9 (Afanas'ev and Stesmans, 2000), and MgO's barriers on GaN are 2.3 eV for holes and 0.1 for electrons, against a measured 1.2 and 2.8 (Supardan and colleagues, 2019)."], "quench_ps": 14.7, "partly_crystallised": false, "density_g_cm3": 3.087, "optical_permittivity_zz": 3.955, "gap_ev": {"r2scan": 3.363, "hse06": 4.621, "dielectric_dependent_pbe0": 5.422, "dielectric_dependent_pbe0_with_vibrations": 5.143}, "cations": {"Be": {"anions_around": 3.533, "median_bond_angstrom": 1.6}, "Ti": {"anions_around": 5.5, "median_bond_angstrom": 1.921}}, "largest_force_left_ev_angstrom": 0.018, "structure_from_learned_potential": {"lattice_angstrom": [[10.84, 0.0, 0.0], [0.0, 10.84, 0.0], [0.0, 0.0, 10.84]], "sites_fractional": [["O", 0.9736, 0.0201, 0.3612], ["O", 0.5738, 0.7417, 0.9502], ["Ti", 0.3295, 0.473, 0.5054], ["O", 0.5715, 0.1673, 0.8449], ["O", 0.2522, 0.3299, 0.5658], ["Be", 0.7139, 0.4259, 0.724], ["Be", 0.3759, 0.9281, 0.9641], ["O", 0.3258, 0.8201, 0.5475], ["O", 0.1748, 0.1957, 0.3933], ["Ti", 0.1421, 0.3411, 0.3168], ["O", 0.6673, 0.0113, 0.0418], ["O", 0.6864, 0.9156, 0.677], ["Be", 0.3074, 0.7715, 0.8007], ["O", 0.9081, 0.4004, 0.0382], ["Be", 0.0809, 0.1175, 0.2959], ["O", 0.4638, 0.1712, 0.5576], ["Be", 0.6797, 0.2335, 0.772], ["O", 0.9077, 0.7115, 0.2787], ["O", 0.2736, 0.0433, 0.9506], ["Be", 0.7653, 0.3292, 0.5378], ["Be", 0.827, 0.7988, 0.1991], ["Ti", 0.5358, 0.6195, 0.8408], ["Be", 0.5342, 0.2267, 0.1824], ["Be", 0.2118, 0.0294, 0.8114], ["Be", 0.2361, 0.7648, 0.2449], ["O", 0.4816, 0.4217, 0.5554], ["O", 0.8888, 0.7626, 0.707], ["O", 0.0049, 0.248, 0.2597], ["Be", 0.8886, 0.8396, 0.9855], ["O", 0.659, 0.2967, 0.6319], ["Ti", 0.2891, 0.1641, 0.5373], ["O", 0.2766, 0.441, 0.7937], ["O", 0.6024, 0.2761, 0.0626], ["Ti", 0.0566, 0.8189, 0.764], ["O", 0.2419, 0.8959, 0.7517], ["Be", 0.3608, 0.6937, 0.5972], ["Ti", 0.5923, 0.5747, 0.5302], ["O", 0.2848, 0.4572, 0.3405], ["O", 0.4334, 0.5461, 0.9494], ["O", 0.367, 0.0712, 0.3909], ["Be", 0.8132, 0.0262, 0.3335], ["Be", 0.3592, 0.432, 0.9052], ["Ti", 0.3557, 0.0052, 0.2378], ["Be", 0.8693, 0.2491, 0.3011], ["O", 0.4483, 0.6367, 0.489], ["Ti", 0.2757, 0.1971, 0.0354], ["O", 0.3054, 0.6478, 0.1606], ["O", 0.954, 0.9484, 0.0858], ["O", 0.1843, 0.0249, 0.5487], ["O", 0.3336, 0.8513, 0.3105], ["Be", 0.6393, 0.9582, 0.1761], ["O", 0.4218, 0.6984, 0.7372], ["Ti", 0.7346, 0.4014, 0.0193], ["Be", 0.7617, 0.0364, 0.6108], ["Ti", 0.632, 0.0059, 0.8618], ["O", 0.7229, 0.3514, 0.8467], ["O", 0.0832, 0.4991, 0.2173], ["O", 0.7998, 0.7579, 0.0665], ["O", 0.3863, 0.2974, 0.9492], ["O", 0.8815, 0.1576, 0.9552], ["Be", 0.6304, 0.8479, 0.5605], ["Be", 0.1977, 0.5514, 0.7338], ["O", 0.9095, 0.0143, 0.6185], ["Ti", 0.0283, 0.9735, 0.5149], ["O", 0.057, 0.9936, 0.8118], ["O", 0.2001, 0.3115, 0.1498], ["O", 0.0054, 0.2373, 0.7235], ["O", 0.1747, 0.6873, 0.7972], ["O", 0.2528, 0.5862, 0.5991], ["O", 0.3163, 0.7812, 0.9472], ["Ti", 0.0694, 0.4046, 0.0578], ["O", 0.1726, 0.0454, 0.1963], ["O", 0.8064, 0.1407, 0.2301], ["O", 0.4871, 0.9458, 0.8682], ["Be", 0.4034, 0.8577, 0.4402], ["Be", 0.09, 0.9414, 0.1335], ["O", 0.6906, 0.5507, 0.9686], ["O", 0.247, 0.1585, 0.7263], ["Be", 0.6839, 0.68, 0.0399], ["O", 0.8136, 0.9199, 0.8778], ["O", 0.4296, 0.8883, 0.1015], ["O", 0.1347, 0.5415, 0.9899], ["O", 0.6392, 0.5063, 0.386], ["Ti", 0.5564, 0.0831, 0.4156], ["Be", 0.6752, 0.361, 0.3239], ["Be", 0.2254, 0.8915, 0.606], ["O", 0.6267, 0.5431, 0.7103], ["Ti", 0.9277, 0.1104, 0.7951], ["Be", 0.7964, 0.8584, 0.7532], ["Be", 0.5274, 0.2934, 0.5857], ["Be", 0.6407, 0.549, 0.2453], ["O", 0.5351, 0.9095, 0.4752], ["O", 0.7954, 0.3151, 0.4022], ["O", 0.6996, 0.7187, 0.5416], ["Ti", 0.8291, 0.0635, 0.0802], ["Be", 0.5211, 0.2442, 0.952], ["O", 0.7076, 0.4348, 0.1936], ["O", 0.1377, 0.2822, 0.9326], ["Be", 0.8383, 0.7066, 0.5846], ["O", 0.0429, 0.4344, 0.4357], ["O", 0.0807, 0.8286, 0.5857], ["O", 0.7244, 0.0603, 0.4638], ["O", 0.825, 0.4316, 0.6216], ["O", 0.5855, 0.6592, 0.1683], ["Be", 0.2268, 0.5634, 0.2551], ["Ti", 0.164, 0.3042, 0.7645], ["O", 0.7624, 0.12, 0.7369], ["O", 0.1475, 0.8115, 0.1343], ["O", 0.1625, 0.6775, 0.3396], ["Ti", 0.4455, 0.718, 0.0811], ["O", 0.015, 0.776, 0.9317], ["O", 0.7605, 0.9176, 0.2456], ["Ti", 0.1608, 0.707, 0.9935], ["Ti", 0.011, 0.6108, 0.3449], ["Ti", 0.9782, 0.4796, 0.5823], ["O", 0.5738, 0.2485, 0.32], ["O", 0.0734, 0.4706, 0.7148], ["O", 0.5417, 0.0174, 0.2586], ["O", 0.4017, 0.1608, 0.1438], ["O", 0.9386, 0.6302, 0.5139]]}, "structure_after_r2scan": {"lattice_angstrom": [[10.716, -0.026, 0.004], [-0.026, 10.989, 0.065], [0.004, 0.065, 10.725]], "sites_fractional": [["O", 0.9735, 0.02, 0.3593], ["O", 0.5739, 0.7403, 0.9503], ["Ti", 0.3255, 0.4735, 0.5071], ["O", 0.5703, 0.1654, 0.8444], ["O", 0.2473, 0.3299, 0.57], ["Be", 0.7123, 0.4239, 0.723], ["Be", 0.3785, 0.9282, 0.9643], ["O", 0.3242, 0.815, 0.5485], ["O", 0.1704, 0.1954, 0.3966], ["Ti", 0.1391, 0.341, 0.318], ["O", 0.6663, 0.0118, 0.0393], ["O", 0.6866, 0.9175, 0.6756], ["Be", 0.3098, 0.7699, 0.8009], ["O", 0.9084, 0.3995, 0.0365], ["Be", 0.0801, 0.1193, 0.2949], ["O", 0.4631, 0.1741, 0.5574], ["Be", 0.6795, 0.2328, 0.771], ["O", 0.8998, 0.7048, 0.2788], ["O", 0.2759, 0.0414, 0.9523], ["Be", 0.7674, 0.3296, 0.5374], ["Be", 0.821, 0.7965, 0.2015], ["Ti", 0.5379, 0.6164, 0.8431], ["Be", 0.5348, 0.2263, 0.1822], ["Be", 0.2143, 0.0279, 0.8124], ["Be", 0.235, 0.7648, 0.2468], ["O", 0.4789, 0.4222, 0.5574], ["O", 0.8875, 0.7644, 0.7087], ["O", 0.0036, 0.2477, 0.2578], ["Be", 0.8899, 0.8439, 0.9863], ["O", 0.6582, 0.298, 0.6306], ["Ti", 0.2872, 0.1647, 0.5396], ["O", 0.279, 0.4421, 0.7929], ["O", 0.6048, 0.275, 0.0623], ["Ti", 0.0582, 0.8207, 0.7666], ["O", 0.2434, 0.8947, 0.7537], ["Be", 0.358, 0.6895, 0.5968], ["Ti", 0.5907, 0.5751, 0.531], ["O", 0.2838, 0.457, 0.3406], ["O", 0.4348, 0.542, 0.9521], ["O", 0.3659, 0.074, 0.3895], ["Be", 0.8114, 0.024, 0.3318], ["Be", 0.3605, 0.4302, 0.9064], ["Ti", 0.3568, 0.0068, 0.2375], ["Be", 0.8664, 0.2455, 0.299], ["O", 0.4447, 0.6342, 0.4858], ["Ti", 0.2734, 0.1965, 0.0347], ["O", 0.3032, 0.6504, 0.1604], ["O", 0.9551, 0.9516, 0.0847], ["O", 0.1901, 0.0215, 0.549], ["O", 0.3309, 0.8537, 0.3116], ["Be", 0.6367, 0.9577, 0.1748], ["O", 0.4222, 0.6946, 0.7371], ["Ti", 0.7344, 0.4029, 0.0181], ["Be", 0.7621, 0.0371, 0.609], ["Ti", 0.6325, 0.0066, 0.8579], ["O", 0.7213, 0.3495, 0.8466], ["O", 0.0825, 0.4974, 0.2174], ["O", 0.7993, 0.7611, 0.0653], ["O", 0.3871, 0.2963, 0.9471], ["O", 0.8852, 0.159, 0.9517], ["Be", 0.6295, 0.8488, 0.5604], ["Be", 0.1958, 0.5517, 0.7386], ["O", 0.9107, 0.0142, 0.6187], ["Ti", 0.0307, 0.9745, 0.5141], ["O", 0.0594, 0.995, 0.8107], ["O", 0.2021, 0.3131, 0.15], ["O", 0.0093, 0.2368, 0.717], ["O", 0.1755, 0.6879, 0.7986], ["O", 0.2465, 0.585, 0.5991], ["O", 0.3197, 0.781, 0.9488], ["Ti", 0.0724, 0.4051, 0.0552], ["O", 0.1725, 0.0492, 0.1951], ["O", 0.8046, 0.138, 0.2284], ["O", 0.4874, 0.9433, 0.8644], ["Be", 0.4024, 0.8563, 0.4411], ["Be", 0.0915, 0.9437, 0.1337], ["O", 0.6935, 0.5526, 0.965], ["O", 0.2487, 0.1568, 0.7266], ["Be", 0.6864, 0.679, 0.0379], ["O", 0.816, 0.9236, 0.8762], ["O", 0.4368, 0.8889, 0.1027], ["O", 0.1376, 0.5431, 0.9897], ["O", 0.6419, 0.5061, 0.3883], ["Ti", 0.555, 0.0859, 0.4164], ["Be", 0.6747, 0.3605, 0.3241], ["Be", 0.2267, 0.8899, 0.6068], ["O", 0.627, 0.5405, 0.7102], ["Ti", 0.9305, 0.1105, 0.7907], ["Be", 0.797, 0.8607, 0.7527], ["Be", 0.5257, 0.2954, 0.5848], ["Be", 0.6438, 0.5478, 0.2464], ["O", 0.5328, 0.9111, 0.4756], ["O", 0.7958, 0.3131, 0.4009], ["O", 0.6973, 0.7204, 0.5429], ["Ti", 0.8297, 0.0649, 0.076], ["Be", 0.5222, 0.2426, 0.9516], ["O", 0.7072, 0.4345, 0.1935], ["O", 0.1387, 0.2826, 0.932], ["Be", 0.8376, 0.7073, 0.5867], ["O", 0.0411, 0.4347, 0.4373], ["O", 0.0804, 0.8306, 0.5852], ["O", 0.7244, 0.0603, 0.4626], ["O", 0.8253, 0.4314, 0.6211], ["O", 0.5884, 0.6571, 0.1702], ["Be", 0.224, 0.5626, 0.2549], ["Ti", 0.168, 0.305, 0.7598], ["O", 0.7625, 0.1219, 0.7329], ["O", 0.1479, 0.8154, 0.1361], ["O", 0.1604, 0.674, 0.3401], ["Ti", 0.4491, 0.7205, 0.0836], ["O", 0.0167, 0.7793, 0.9339], ["O", 0.7564, 0.9142, 0.2483], ["Ti", 0.164, 0.7071, 0.9977], ["Ti", 0.0072, 0.6074, 0.3452], ["Ti", 0.98, 0.4821, 0.5865], ["O", 0.5722, 0.25, 0.3209], ["O", 0.0708, 0.4698, 0.724], ["O", 0.5425, 0.0231, 0.2576], ["O", 0.4024, 0.1619, 0.1422], ["O", 0.9384, 0.6306, 0.5169]]}, "run_times": ["r²SCAN and HSE06 on the channel's crystal in our DFT code (4 atoms): 11 s on 16 vCPUs (Intel Xeon).", "melt, quench and vibrations of the glass with PET-MAD, 6 runs (120 atoms): 2,439 to 3,404 s each on 4 vCPUs (AMD EPYC).", "r²SCAN relaxation of the glass in our DFT code, 6 runs (120 atoms): 126 to 853 s each on 16 vCPUs (AMD EPYC, Intel Xeon).", "levels of the glass in our DFT code, once with HSE06 and twice with dielectric-dependent PBE0, 6 runs (120 atoms): 189 to 798 s each on 16 vCPUs (AMD EPYC, Intel Xeon).", "melt and quench of the insulator on the channel with PET-MAD, 10 runs (309 atoms): 869 to 2,439 s each on 16 vCPUs (AMD EPYC, Intel Xeon).", "r²SCAN relaxation of the stack in our DFT code, 10 runs (399 atoms): 353 to 809 s each on 16 vCPUs (AMD EPYC, Intel Xeon)."]}